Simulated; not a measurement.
{"formula": "RbPN2", "space_group": "C2/c", "property": "relaxed structure and formation energy", "method": {"name": "r²SCAN", "program": "dft", "known_error": "On compounds other than oxides and halides in our tests, it missed measured formation enthalpies by 0.06 eV per atom and volumes by 1.6% on average. Its competing phases and elements may have used any of our builds. Put on one zero, their energies agreed within 0.13 meV per atom in nine of ten, but about one magnetic run in fifty ended in another state."}, "notes": ["A learned potential took the relaxation's first steps, and DFT finished it. No distortion of lower symmetry was looked for, except any that an order of spins or orbitals brings, so the crystal may be unstable against one.", "The hull is built from a list of measured and predicted phases of these elements, in the same method. Most of those were relaxed by a learned potential and then loosely by DFT, which in a few left the potential's cell as it was.", "The formation energy is relative to bcc Rb, black P (measured enthalpies usually start from red P or else from white P, which lies higher) and N₂ molecules.", "The gap in r²SCAN is typically 20 to 30% too narrow, by our tests."], "values": {"formation_energy_eV_per_atom": -0.663, "energy_above_hull_meV_per_atom": 27, "cohesive_energy_eV_per_atom": 4.09, "band_gap_eV": 3.88, "gap_is_direct": true, "least_direct_gap_eV": 3.88, "density_g_per_cm3": 3.37, "volume_Å3_per_atom": 17.77, "magnetic_order": "none", "dimensions_of_bonding": 3, "is_polar": false, "nearest_neighbours_Å": {"P–N": 1.66, "Rb–N": 3.14}, "neighbours": {"Rb": "8 N at 3.14 to 3.26 Å", "P": "4 N at 1.66 Å", "N": "2 P at 1.66 Å (86° apart) and 4 Rb at 3.14 to 3.26 Å"}, "shortest_distances_of_other_pairs_Å": {"Rb–P": 3.56, "Rb–Rb": 3.77}, "lowest_mixture_of_other_formulas": [{"formula": "Rb3P6N11", "space_group": "P4_132", "share_of_atoms": 0.833, "formation_energy_eV_per_atom": -0.764, "structure_is_from": "the Materials Project"}, {"formula": "Rb", "share_of_atoms": 0.104}, {"formula": "RbN2", "space_group": "Cmcm", "share_of_atoms": 0.062, "formation_energy_eV_per_atom": -0.19, "structure_is_from": "Alexandria"}], "energy_above_that_mixture_meV_per_atom": -14}, "structure": {"cell": {"a": 6.329, "b": 10.586, "c": 4.519, "beta": 110.08}, "sites": [["Rb", "4e", 0, 0.1551, 0.25], ["P", "4e", 0, 0.5016, 0.25], ["N", "8f", 0.1472, 0.4198, 0.0732]], "relaxed_in": "r²SCAN", "before_relaxation": {"source": "a calculated one from the Open Quantum Materials Database", "space_group": "C2/c", "cell": {"a": 6.327, "b": 10.511, "c": 4.535, "beta": 109.94}, "sites": [["Rb", "4e", 0, 0.1554, 0.25], ["P", "4e", 0, 0.5017, 0.25], ["N", "8f", 0.1486, 0.4188, 0.0733]]}}, "notes_on_the_results": {"notes": ["Through its 4 N, P shares edges with 2 P. That count leaves out Rb.", "The crystal lies 27 meV per atom above another structure of this formula, one from our own calculations in space group Cmce. That structure has a formation energy of −0.690 eV per atom and 15.4 Å³ per atom, and is listed with 16 atoms in its primitive cell. On its own mesh of k-points, that structure's gap is 3.8 eV in r²SCAN.", "The relaxed crystal is itself among the listed phases, one from Alexandria.", "No moments survive from a start with parallel spins.", "The band gap is direct, at Γ. The valence bands are as high at a point near k = (0, 0.5, 0), to within 0.01 eV. Here k is in the reciprocal axes of the conventional cell."]}, "run_times": {"relaxation_and_ground_state": ["The learned potential PET-MAD, first guess at the structure, which DFT may not use (8 atoms): 15 s on 4 vCPUs (AMD EPYC).", "r²SCAN single point, 2 runs (8 atoms): 8 s (80 k-points, spin-polarised) and 9 s (288 k-points) on 4 vCPUs (Intel Xeon).", "r²SCAN relaxation (8 atoms, 80 k-points, 6 steps): 9 s on 4 vCPUs (Intel Xeon).", "r²SCAN single point with band energies, 2 runs (8 atoms, 80 k-points): 7 s (bands at 19 k-points) and 14 s (bands at 125 k-points) on 4 vCPUs (Intel Xeon).", "Together these used 4.1 vCPU-minutes."]}}